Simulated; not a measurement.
{"formula": "Ta2Ir2GaSb", "space_group": "I-42d", "property": "Mössbauer parameters", "of": {"nucleus": "193Ir"}, "method": {"name": "r²SCAN", "program": "dft", "known_error": "These runs use's own PAW data, which differ from the ground state's."}, "notes": ["Spin–orbit coupling is left out, which can move the gradients at and beside Ta, Ir and Sb. In our tests it moved some heavy elements' by next to nothing, and Bi's in Bi₂Se₃ by over half.", "Where the asymmetry is near 1, the signs and Vzz's axis say little.", "The remaining notes are on the crystal's structure and ground state.", "In an intermetallic compound, boride, carbide or silicide of a transition metal, the gap in r²SCAN can be too wide as well as too narrow."], "structure": {"cell": {"a": 6.103, "c": 12.18}, "sites": [["Ta", "8c", 0, 0, 0.2446], ["Ir", "8d", 0.247, 0.25, 0.125], ["Ga", "4a", 0, 0, 0], ["Sb", "4b", 0, 0, 0.5]], "relaxed_in": "r²SCAN", "starting_structure": "a calculated one from the Open Quantum Materials Database"}, "values": {"sites": {"Ir": {"isomer_shift_mm_per_s": 1.33, "quadrupole_splitting_mm_per_s": -1.99, "Vzz_1e21_V_per_m2": -11.4, "asymmetry": 0.9, "Vzz_axis": "at 89° to its shortest bond (to Ta)"}}}, "ground_state": {"method": "r²SCAN", "program": "dft", "energy_above_hull_meV_per_atom": 0, "magnetic_order": "none"}, "notes_on_the_results": {"notes": ["The parameters are for atoms at rest. Velocities are for the γ ray of 73 keV. The splitting has the sign of eQVzz, for the ground level's tabulated quadrupole moment Q of +751 mb (Stone, IAEA, INDC(NDS)-0833, 2021).", "By Löwdin's projections in the DFT code, Ir's d orbitals hold 7.99 electrons, and dxy + dx²−y² − (dxz + dyz)/2 − dz² is −0.02, with z along the axis of Vzz. These counts move charge from anions to cations, so they compare only between sites with like neighbours, and to about 0.03 electron. A positive imbalance makes Vzz more positive, but uneven p orbitals, which aren't counted, often outweigh it.", "The isomer shift is against Ir metal, from the density at the nucleus by a straight line that is fitted to the measured shifts of 7 sites. So few sites make the known error itself unsure, and five of them are complex ions, which we calculated in salts of our own choice."]}, "run_times": {"this_property": ["r²SCAN single point with electric field gradients (12 atoms, 200 k-points): 68 s on 4 vCPUs (Intel Xeon).", "r²SCAN single point (12 atoms, 200 k-points): 27 s on 4 vCPUs (AMD EPYC).", "Together these used 6.3 vCPU-minutes."]}}